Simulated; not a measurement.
{"fragment": "Ni(PF3)4", "formula": "NiP4F12", "covered_by": "Cl*, 8 in the cell, or 5.2 a nm²", "face": "NiSi(111)", "about": "Part of a network of reactions for the thermal atomic layer deposition of NiSi on itself. The slab was cut from the crystal at rev-vdW-DF2's lattice (a = 5.156, b = 3.364, c = 5.600 Å), and is 8.2 Å thick, with its lowest 57% of atoms held and Ni and Si outermost. In rev-vdW-DF2 it had the lowest surface energy, by only 1 to 3%, of 39 endings of 9 low-index faces that aren't polar, each in its smallest cell, at chemical potentials midway between those of the film's equilibria with its two neighbouring solids. In rev-vdW-DF2's tests of this slab with Cl, CO and an adatom, a finer k-mesh than the energies' moved an energy of adsorption by up to 0.01 eV (0.8%), a wider cell (where the site was the same) by 0.009 eV (0.7%), and more held layers by 0.03 eV (2.3%), where the percentages are of those energies' mean size.", "method": "Plane-wave PAW DFT in our DFT code. rev-vdW-DF2 made the structures and vibrations, from starts that learned potentials proposed, and r²SCAN+rVV10, optB88-vdW and RPBE are single points on those structures. optB88-vdW is close kin to rev-vdW-DF2, so their agreement shows little. RPBE has no dispersion, so it binds large fragments too weakly, to the slab and to each other. A star marks what is adsorbed. Energies are electronic, with no zero-point energy unless they say so. PET-MAD ran with D3 dispersion. The slab is Ni56Si64, with its lowest 68 atoms held, in a cell of 1.54 nm² by 32.5 Å, with a dipole correction. Its k-mesh is 2×2 shifted for structures and 3×3 shifted for energies, which are extrapolated from a Gaussian smearing of 0.2 eV. Each energy had a search for lower electronic states. rev-vdW-DF2's also tested for a magnet, and the other methods have spin only where it found one. In a bond or a structure the slab's atoms are marked (s) and the layer's (l), and z is from the slab's highest atom under the layer alone. Atoms count as bonded within 1.22 times the sum of their covalent radii plus 0.1 Å, and hollows of different stacking aren't told apart. Wavenumbers are with the slab held still, so by the reduced mass the stretch of a bond to one of its atoms is too low, by up to about half where that atom is much the lighter. The layer is held still too, so the stretch of a heavy atom's bond to one of its light atoms can be several times too low. The layer's copies are spectators, and whatever the equation names is added to them. Every structure has that same count, which stay whole on the slab but are arranged anew, and its energy is taken against the layer alone, as its own search arranged it, which needn't be the lowest way. What is added can squeeze the spectators into the rest of a small cell, which can cost more than on a wide face at this coverage. Only a metal atom that is added, bare or in a complex, may bond to spectators, and not if one of its ligands is their like. Any other bond to one counts as another species, and so as another step. Whether such a layer would form, or last at a process's temperature, isn't tested here.", "the_layer_alone_in_rev-vdW-DF2": {"copies_by_their_bonds": {"Cl to 1 Si": 8}}, "known_errors": ["Against 9 binding energies of H, O and small molecules on Ru, Rh and Ir, derived from measurements, the mean absolute error was 0.33 eV (29% of the mean size) in rev-vdW-DF2, 0.49 (43%) in r²SCAN+rVV10, 0.33 (29%) in optB88-vdW and 0.29 (25%) in RPBE. In rev-vdW-DF2, all of them were too strong. RPBE's error is mostly that of NH₃ and two alkanes, which it binds too weakly or not at all. In rev-vdW-DF2, 7 differences between them of over 0.2 eV (0.61 on average) were 25% off, and 100% had the right sign. So rev-vdW-DF2 missed our pass mark (0.2 eV and 25%, with differences under 50% off and 85% right in sign). Trends between faces are barely tested. No measured case had a halogen, a precursor or a large ligand, or was on Mo or a compound.", "In all 26 whole reactions that were checked against tabulated enthalpies (of metal halides, carbonyls and RuO₄), all four methods put the way from the gaseous precursor to the film too far uphill, by a mean 1.6 to 1.9 eV a molecule (47% to 57% of the mean size). Their spread doesn't show this error, and how it's shared among the steps is unknown.", "That check is of clean faces. Among spectators only two values were checked, water's binding among O on Ru and CO's barrier to burning among O on Rh (with 0.44 of a layer, against the measured 0.5), and the mean absolute error was 0.18 eV (20% of the mean size) in rev-vdW-DF2, 0.33 (37%) in r²SCAN+rVV10, 0.18 (21%) in optB88-vdW and 0.27 (30%) in RPBE. These are too few for a pass.", "A lower arrangement may exist. A fragment that is no step's reactant has seldom had such a start.", "Of 161 random states and tops on covered faces, a search twice as long from another seed found one lower by over 0.1 eV for 29 (18%), by 1.12 eV at most, and only a higher one for 25. It found one for 1 of the 2 that had none.", "In 14 random cases with no spin in the narrower cells, VASP's r²SCAN+rVV10 gave the saddles' heights over their two ends within 0.008 eV of this program's on average (1.0% of their mean size), and 0.04 eV at worst."], "search": "The learned potential PET-MAD relaxed 56 starts, and then 32 changes to the lowest. The starts brought the free molecule down onto the layer or into a hole in it, or took its poses from the clean face, so a lower form may lie behind a barrier. Another learned potential relaxed the lowest again. DFT relaxed 5 of the proposed structures.", "reaction": "Ni(PF3)4(g) → Ni(PF3)4*", "its_energy_eV": {"covered": {"rev-vdW-DF2": -0.51, "r²SCAN+rVV10": -0.62, "optB88-vdW": -0.77, "RPBE": 0.36, "range": "1.13 eV, 200% of their mean size (0.26 eV without RPBE)", "signs": "differ, but only by RPBE's"}, "clean": {"rev-vdW-DF2": -0.53, "r²SCAN+rVV10": -0.63, "optB88-vdW": -0.73, "RPBE": 0.25}}, "rise_from_the_clean_face_eV": {"rev-vdW-DF2": 0.02, "r²SCAN+rVV10": 0.01, "optB88-vdW": -0.03, "RPBE": 0.11, "range": "0.14 eV, of values near zero (0.05 eV without RPBE)", "signs": "too near zero to tell"}, "in_rev-vdW-DF2": {"bonded": "it lies clear of the slab", "bonded_on_the_clean_face": "no bond to the slab", "bonds_to_the_slab_Å": "none, and the nearest contact is 3.40 Å", "own_bonds_Å": {"Ni1–P3": 2.1, "F2–P3": 1.58, "P3–F4": 1.58, "P3–F5": 1.58, "Ni1–P7": 2.1, "F6–P7": 1.58, "P7–F8": 1.58, "P7–F9": 1.58, "Ni1–P11": 2.1, "F10–P11": 1.58, "P11–F12": 1.58, "P11–F13": 1.58, "Ni1–P15": 2.1, "F14–P15": 1.58, "P15–F16": 1.58, "P15–F17": 1.58}, "bader_charge_e": -0.05, "bader_charges_e": {"Ni1": -0.01, "F2": -0.79, "P3": 2.37, "F4": -0.81, "F5": -0.79, "F6": -0.79, "P7": 2.38, "F8": -0.79, "F9": -0.79, "F10": -0.79, "P11": 2.37, "F12": -0.79, "F13": -0.81, "F14": -0.79, "P15": 2.37, "F16": -0.79, "F17": -0.79}, "work_function_eV": {"the_layer_alone": 5.55, "with_it": 5.58}, "wavenumbers_cm-1": "2i 12 15 18 23 29 33 35 40 49 52 56 56 70 73 152 153 155 188 202 202 203 206 207 311 312 317 338 338 340 356 358 359 362 363 481 482 486 498 791 799 806 814 819 821 828 836 839 841 846 898", "to_the_nearest_spectators_Å": ["F4–Cl(l) 3.32", "F12–Cl(l) 3.42", "P15–Cl(l) 3.72"], "structure_Å": "Ni1 0.00 0.00 5.31; F2 -3.03 0.20 4.38; P3 -1.69 -0.62 4.23; F4 -1.67 -0.72 2.65; F5 -2.28 -2.05 4.53; F6 -1.36 -0.47 8.15; P7 -0.66 0.59 7.21; F8 0.39 1.15 8.25; F9 -1.73 1.74 7.33; F10 2.46 1.95 4.93; P11 0.98 1.65 4.46; F12 0.38 3.09 4.69; F13 1.23 1.76 2.90; F14 2.83 -1.44 5.03; P15 1.35 -1.59 5.54; F16 1.03 -3.00 4.89; F17 1.67 -2.10 7.00; Cl(l) -0.72 -3.84 2.05; Cl(l) 0.42 4.91 1.80; Cl(l) 1.63 -1.28 1.84"}, "run_times": ["a search for a fragment's layers with the learned potential PET-MAD (144 atoms): 4,273 s on 16 vCPUs (AMD EPYC).", "anneals by molecular dynamics, and relaxations with a learned potential, and not DFT (128 atoms): 38 s on one shared H100.", "relaxations with a learned potential, and not DFT, 2 runs (128 to 145 atoms): 1 to 2 s each on one shared H100.", "rev-vdW-DF2 relaxation of a slab in our DFT code, 9 runs (128 to 145 atoms): 82 to 858 s each on 16 vCPUs (AMD EPYC, Intel Xeon).", "rev-vdW-DF2 single point on a slab in our DFT code, with a search for lower electronic states, 3 runs (128 atoms): 53 to 1,439 s each on 16 vCPUs (AMD EPYC, Intel Xeon).", "a search for a fragment's poses with the learned potential PET-MAD (137 atoms): 1,362 s on 16 vCPUs (AMD EPYC).", "a search for a fragment's poses among spectators with the learned potential PET-MAD (145 atoms): 608 s on 16 vCPUs (Intel Xeon).", "r²SCAN+rVV10 single point on a slab in our DFT code, with a search for lower electronic states, 2 runs (128 to 145 atoms): 916 to 1,129 s each on 16 vCPUs (Intel Xeon).", "optB88-vdW single point on a slab in our DFT code, with a search for lower electronic states, 2 runs (128 to 145 atoms): 95 to 149 s each on 16 vCPUs (AMD EPYC).", "RPBE single point on a slab in our DFT code, with a search for lower electronic states, 2 runs (128 to 145 atoms): 80 to 211 s each on 16 vCPUs (AMD EPYC, Intel Xeon).", "a run of our DFT code that needed more memory (145 atoms): 641 s on 16 vCPUs (Intel Xeon).", "rev-vdW-DF2 single point on a slab in our DFT code, with a search for lower electronic states (145 atoms): 563 s on 32 vCPUs (Intel Xeon).", "rev-vdW-DF2 force constants of an adsorbate by finite differences in our DFT code, 3 runs (145 atoms): 1,068 to 1,776 s each on 16 vCPUs (AMD EPYC, Intel Xeon)."]}